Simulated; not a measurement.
{"formula": "Rb2LiU2S6", "space_group": "C2/m", "property": "a calculation that gave no result", "of": {"calculation": "an absorption spectrum", "settings": {"gap": "HSE06", "wavelength": 589, "thickness": 500}}, "method": {"name": "an absorption spectrum, for the crystal as relaxed in r²SCAN+rVV10", "program": "dft"}, "notes": ["The remaining notes are on the crystal's structure and ground state.", "A partly filled 5f shell has several states in r²SCAN, and a calculation can end in one that is up to 0.1 eV per atom above the lowest, with another gap and another ranking of the magnetic orders.", "The ground state's moments on uranium are the spins alone, without the orbital moments that spin–orbit coupling brings. The real moments on uranium, and their order, may be quite different, or they may vanish.", "The ground state's two gaps alone don't show whether spin–orbit coupling has inverted the bands.", "r²SCAN+rVV10 can choose the wrong magnetic order, or give one to a crystal that really has none."], "caution": "The crystal's structure or ground state is in some doubt; see the notes after the results.", "structure": {"cell": {"a": 6.862, "b": 12.01, "c": 7.966, "beta": 105.42}, "sites": [["Rb", "4g", 0, 0.1571, 0], ["Li", "2c", 0, 0, 0.5], ["U", "4h", 0, 0.3338, 0.5], ["S", "4i", 0.2861, 0, 0.317], ["S", "8j", 0.2319, 0.1774, 0.6871]], "relaxed_in": "r²SCAN+rVV10", "starting_structure": "a calculated one from the Alexandria database"}, "ground_state": {"method": "r²SCAN+rVV10", "program": "dft", "energy_above_hull_meV_per_atom": 17, "magnetic_order": "ferromagnetic", "kind_of_order_is_decided_in_this_method": false}, "notes_on_the_results": {"notes": ["The electrons settled in another state when the spectrum was calculated.", "The remaining notes are on the crystal's structure and ground state.", "The magnetic order is undecided, since the lowest states are too close to rank with confidence.", "In r²SCAN+rVV10, a gap as narrow as this crystal's is often half the real one, or less."]}, "run_times": {"this_calculation": ["r²SCAN+rVV10 single point with independent-particle optics (11 atoms, 294 k-points, 1 k-point for the optics, 39 empty bands, spin-polarised): 2.1 min on 16 vCPUs (Intel Xeon)."]}}